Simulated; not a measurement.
{"formula": "CrW2O6", "space_group": "P3", "property": "relaxed structure and formation energy", "method": {"name": "r²SCAN+U (U = 1 eV on Cr and 3 eV on W)", "program": "dft", "known_error": "On oxides and halides with a U in our tests, it missed measured formation enthalpies by 0.03 eV per atom and volumes by 1% on average. Its competing phases and elements may have used any of our builds. Put on one zero, their energies agreed within 0.13 meV per atom in nine of ten, but about one magnetic run in fifty ended in another state."}, "notes": ["A learned potential took the relaxation's first steps, and DFT finished it. No distortion of lower symmetry was looked for, except any that an order of spins or orbitals brings, so the crystal may be unstable against one.", "The values with spin–orbit coupling rest on a further run, with no atom moved and the spins started along c. All the others leave it out.", "The hull is built from a list of measured and predicted phases of these elements, in the same method. Most of those were relaxed by a learned potential and then loosely by DFT, which in a few left the potential's cell as it was.", "The energies of the metals with a U, and of O₂, F₂ and Cl₂, each have a shift that is fitted to measured formation enthalpies.", "A label such as Cr1 counts that element's sites, in the structure's order.", "The formation energy is relative to Cr's fitted energy, W's fitted energy and O₂'s fitted energy.", "Our list of phases has no other structure of this formula, so none was compared.", "The formation energy isn't corrected for spin–orbit coupling.", "The gap in r²SCAN+U may be too narrow, but a U on Mo or W can also open a gap in a crystal that is really a metal.", "The magnetic orders were compared without spin–orbit coupling, which is strong on W, and can change which is lowest.", "r²SCAN+U can choose the wrong magnetic order, or give one to a crystal that really has none.", "With a U, an order of the d orbitals can distort a crystal far more than it really does."], "caution": "Some of these results are doubtful; see the notes after them.", "structure": {"cell": {"a": 8.665, "c": 4.52}, "sites": [["Cr", "1a", 0, 0, 0], ["Cr", "1b", "1/3", "2/3", 0.0034], ["Cr", "1c", "2/3", "1/3", 0.4957], ["W", "3d", 0.0229, 0.3389, 0.495], ["W", "3d", 0.3546, 0.3304, 0.9927], ["O", "3d", 0.0911, 0.8641, 0.7638], ["O", "3d", 0.11, 0.551, 0.77], ["O", "3d", 0.2061, 0.7621, 0.2341], ["O", "3d", 0.2263, 0.0993, 0.2227], ["O", "3d", 0.4458, 0.2122, 0.7241], ["O", "3d", 0.5499, 0.4415, 0.2587]], "relaxed_in": "r²SCAN+U (U = 1 eV on Cr and 3 eV on W)", "before_relaxation": {"source": "a calculated one from the Alexandria database", "space_group": "P321", "cell": {"a": 8.817, "c": 4.614}, "sites": [["Cr", "1a", 0, 0, 0], ["Cr", "2d", "1/3", "2/3", 0.4965], ["W", "3e", 0.3514, 0, 0], ["W", "3f", 0.6871, 0, 0.5], ["O", "6g", 0.1078, 0.2202, 0.2357], ["O", "6g", 0.1084, 0.5716, 0.2673], ["O", "6g", 0.2134, 0.4416, 0.7281]]}}, "values": {"formation_energy_eV_per_atom": -2.131, "energy_above_hull_meV_per_atom": 40, "band_gap_eV": 0.71, "gap_is_direct": true, "least_direct_gap_eV": 0.71, "density_g_per_cm3": 8.74, "volume_Å3_per_atom": 10.89, "magnetic_order": "ferromagnetic", "kind_of_order_is_decided_in_this_method": false, "net_moment_μB_per_formula_unit": 6.0, "band_gap_with_spin_orbit_eV": 0.61, "dimensions_of_bonding": 3, "is_polar": true, "nearest_neighbours_Å": {"W–O": 1.9, "Cr–O": 1.95}, "neighbours": {"Cr1, Cr2 and Cr3": "6 O at 1.95 to 2.02 Å [CrO₆ octahedron, angles 83 to 96°]", "W1": "6 O at 2.00 to 2.11 Å [WO₆ octahedron, angles 79 to 96°]", "W2": "6 O at 1.90 to 2.04 Å [WO₆ octahedron, angles 81 to 99°]", "O1, O2, O3, O4, O5 and O6": "2 W at 1.90 to 2.11 Å and 1 Cr at 1.95 to 2.02 Å"}, "shortest_distances_of_other_pairs_Å": {"Cr–W": 2.97, "W–W": 3.66}, "lowest_mixture_of_other_formulas": [{"formula": "CrWO4", "space_group": "Cmmm", "share_of_atoms": 0.667, "formation_energy_eV_per_atom": -2.262, "structure_is_from": "the Materials Project"}, {"formula": "WO2", "space_group": "P4_2/mnm", "share_of_atoms": 0.333, "formation_energy_eV_per_atom": -1.988, "structure_is_from": "the Materials Project"}], "energy_above_that_mixture_meV_per_atom": 40}, "notes_on_the_results": {"notes": ["The crystal's relaxation began in space group P321 with 27 atoms in the primitive cell, and didn't keep that symmetry.", "Through its 6 O, each Cr shares edges with 3 W, and corners with 6 W. Through its 6 O, W1 shares an edge with 1 Cr, and corners with 4 Cr and 6 W (W–O–W 131 to 132°). Through its 6 O, W2 shares edges with 2 Cr, and corners with 2 Cr and 6 W (W–O–W 131 to 132°).", "The magnetic order is undecided, since the lowest states are too close to rank with confidence.", "Occupations of the d shells' natural orbitals, out of 1 for each spin, with U = 1 eV on Cr and 3 eV on W: Cr3, majority 0.98 × 3, 0.33 × 2 and minority 0.23 × 2, 0.08 × 3; Cr2, majority 0.98 × 3, 0.34 × 2 and minority 0.22 × 2, 0.08 × 3; Cr1, majority 0.98 × 3, 0.34 × 2 and minority 0.22 × 2, 0.08 × 3; W1, majority 0.96, 0.93, 0.35, 0.31, 0.30 and minority 0.30, 0.28, 0.18, 0.13, 0.12. Other sites are left out.", "The electrons with a U may settle in several states, and this is the lowest that a search found in this cell. The orbitals with a U have less symmetry than the starting structure, and the atoms were free to follow.", "The band gap is direct, at a point near k = (0.66, −0.33, 0.26). Both edges of the gap belong to the majority spin. Here k is in the reciprocal axes of the conventional cell."]}, "run_times": {"relaxation_and_ground_state": ["The learned potential PET-OMat, first guess at the structure, which DFT may not use (27 atoms): 12 s on 4 vCPUs (AMD EPYC).", "r²SCAN+U single point, 10 runs (27 atoms): from 26 s (84 k-points, light settings) to 76 s (36 k-points, spin-polarised) on 4 vCPUs (AMD EPYC), summing to 8.3 min.", "r²SCAN+U single point, 74 runs (spin-polarised): from 9 s (27 atoms, 60 k-points, light settings) to 2.4 min (108 atoms, 28 k-points, light settings) on 16 vCPUs (AMD EPYC), summing to 37 min.", "r²SCAN+U search for the lowest filling of the orbitals, 2 runs (27 atoms, 16 k-points, spin-polarised, light settings): 6.3 to 17 min each on 4 vCPUs (AMD EPYC).", "r²SCAN+U search for the lowest filling of the orbitals (54 atoms, 9 k-points, spin-polarised, light settings): 39 s on 16 vCPUs (AMD EPYC).", "r²SCAN+U relaxation, 19 runs (spin-polarised): from 20 s (27 atoms, 60 k-points, 2 steps) to 8.3 min (54 atoms, 4×4×4 k-mesh, 10 steps) on 16 vCPUs (AMD EPYC), summing to 35 min.", "r²SCAN+U single point with band energies, 4 runs (27 atoms, spin-polarised): from 19 s (45 k-points, bands at 16 k-points) to 96 s (162 k-points, bands at 111 k-points) on 16 vCPUs (AMD EPYC), summing to 4.1 min.", "r²SCAN+U+SOC single point with band energies (27 atoms, 45 k-points, bands at 16 k-points): 71 s on 16 vCPUs (AMD EPYC).", "Together these used 23 vCPU-hours."]}}